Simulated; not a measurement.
{"formula": "HfZr2NiIr2Al3", "space_group": "Amm2", "property": "optical response and colour of a metal", "method": {"name": "r²SCAN", "program": "dft", "known_error": "In our tests on 21 metals, its reflectance near 633 nm missed the measured one by 4 percentage points in the median, but by 19 to 28 in copper, TiN and AuAl₂, and in an earlier test by 38 in VN."}, "notes": ["The spectrum is that of independent particles, without local fields or spin–orbit coupling. The free electrons' damping isn't calculated, but taken as 0.1 eV. The transitions between bands are smeared by 0.1 eV, and their lifetimes, which would smooth peaks and dips, are left out.", "A reflectance is a flat surface's at normal incidence, and the colour is that of its mirror reflection in daylight. They and ε are means over polarisations. The film is free-standing and has that mean ε, and the sunlight is AM1.5G. The sphere is far smaller than the wavelength, and a value for a range is a mean over photon energy. The dip is the lowest clear local minimum from 390 to 750 nm, and its place is only rough.", "The lowest plasmon is taken as the first energy at which ε₁ rises through zero with an ε₂ under 2, or under 5 if that zero is sharp. The strongest peak of energy loss can lie far higher. Over 8 eV ε₁ often grazes zero, so the plasmon can be many eV wide, and another zero could have counted. Its energy hasn't been tested against measurement."], "values": {"unscreened_plasma_energy_of_free_electrons_eV": 3.67, "least_unscreened_plasma_energy_over_polarisations_eV": 1.8, "polarisation_of_plasmon_and_onset": "along a", "lowest_plasmon_eV": 16.94, "interband_onset_eV": null, "reflectance_percent": {"450 nm": 52, "550 nm": 55, "633 nm": 53, "650 nm": 53}, "permittivity_at_633_nm": {"ε1": 5.0, "ε2": 23}, "dip_in_reflectance": {"wavelength_nm": 600, "reflectance_percent": 52}, "interband_ε2": {"0.5 eV": 52, "0.75 eV": 25, "1 eV": 24, "1.25 eV": 28, "1.5 eV": 37, "2 eV": 22, "3 eV": 17, "5 eV": 10}, "colour_CIELAB": {"L*": 79, "a*": -5, "b*": 2, "C*": 5}, "sunlight_absorbed_by_an_opaque_piece_percent": 43, "daylight_through_a_10_nm_film_percent": 18, "width_of_hyperbolic_range_eV": 0.0, "absorption_of_a_small_sphere_in_water_um2_per_um3": {"400 to 700 nm": 12, "700 to 1350 nm": 4.3}, "mean_interband_ε2_from_800_to_2500_nm": 31}, "structure": {"cell": {"a": 3.451, "b": 12.263, "c": 7.109}, "sites": [["Hf", "2a", 0, 0, 0], ["Zr", "4d", 0, 0.2021, 0.3944], ["Ni", "2a", 0, 0, 0.5981], ["Ir", "4e", 0.5, 0.1654, 0.0959], ["Al", "2b", 0.5, 0, 0.3503], ["Al", "4e", 0.5, 0.1228, 0.7206]], "relaxed_in": "r²SCAN", "starting_structure": "a calculated one from the Open Quantum Materials Database"}, "ground_state": {"method": "r²SCAN", "program": "dft", "energy_above_hull_meV_per_atom": 18, "magnetic_order": "none"}, "notes_on_the_results": {"notes": ["The free electrons' plasma energy is 3.67 eV (5.8 along a, 1.8 along b and 1.8 along c). The plasmon is given for light polarised along a, where the crystal conducts best. That polarisation's ε₁ first rises through zero at 1.24 eV, but with an ε₂ of 19 that is too damped to count as a plasmon. The lowest zero that is sharp, or has little loss, is the plasmon at 16.94 eV.", "Up to 8 eV, the mean ε₂ of the transitions between bands has a local peak of 38 at 1.4 eV. For light polarised along a, the ε₂ of the transitions between bands is already over 1 at 0.3 eV, the lowest energy that is looked at, so no onset is given. A clear window, in which it stays under 1 just above the plasmon, is looked for only where the plasmon lies under 5 eV.", "At 633 nm, depending on the polarisation, it reflects 51% along a, 54% along b and 53% along c, a contrast of 3 points.", "The absorption of a small sphere of it in water has no strong, clear peak between 0.5 and 5 eV, but rises to 51 μm² per μm³ by 5 eV. The sphere's plasmon needs ε₁ near −3.5 and a small ε₂.", "From 0.3 eV, the lowest energy that is looked at, to 1.24 eV, ε₁ is negative for one polarisation and positive for another, and that is the widest of several such stretches. But to count as hyperbolic it has to be larger in size than ε₂ in both, and no such range is 0.05 eV wide. Within that stretch it comes nearest at 0.98 eV, where ε is −13 + 17i along a, 22 + 31i along b and 21 + 28i along c."]}, "run_times": {"this_property": ["r²SCAN single point with independent-particle optics (9 atoms, 396 k-points, 99-point k-mesh for the optics, 134 bands, k·p interpolation between the k-points): 1.7 min on 4 vCPUs (AMD EPYC)."]}}